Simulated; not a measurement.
{"formula": "KTl2SbCl6", "space_group": "R3", "property": "relaxed structure and formation energy", "method": {"name": "r²SCAN+rVV10", "program": "our DFT code"}, "notes": ["A learned potential took the relaxation's first steps, and DFT finished it. No distortion of lower symmetry was looked for, except any that an order of spins or orbitals brings, so the crystal may be unstable against one.", "The values with spin–orbit coupling rest on a further run, with no atom moved. All the others leave it out. In our tests on six compounds, our DFT code and VASP differed by 0.01 eV per atom on average in the coupling's effect on the formation energy.", "The hull is built from a list of measured and predicted phases of these elements, in the same method. Most of those were relaxed by a learned potential and then loosely by DFT, which in a few left the potential's cell as it was.", "Without spin–orbit coupling, which lowers free atoms of Tl, Pb, Bi and Po, the cohesive energy is too high.", "A label such as Tl1 counts that element's sites, in the structure's order.", "The formation energy is relative to bcc K, hcp Tl, rhombohedral Sb and Cl₂ molecules.", "Our list of phases has no other structure of this formula, so none was compared.", "Without spin–orbit coupling, the gap in r²SCAN+rVV10 of a halide of Tl or Pb is typically about 10% too narrow.", "With spin–orbit coupling a gap in r²SCAN+rVV10 is usually too narrow, so it needn't be nearer the real one than the gap without."], "caution": "Some of these results are doubtful; see the notes after them.", "structure": {"cell": {"a": 7.883, "c": 17.391}, "sites": [["K", "3a", 0, 0, 0], ["Tl", "3a", 0, 0, 0.2358], ["Tl", "3a", 0, 0, 0.7524], ["Sb", "3a", 0, 0, 0.5142], ["Cl", "9b", 0.033, 0.761, 0.6066], ["Cl", "9b", 0.0643, 0.3308, 0.1079]], "relaxed_in": "r²SCAN+rVV10", "before_relaxation": {"source": "a calculated one from the Alexandria database", "space_group": "R3", "cell": {"a": 7.841, "c": 19.675}, "sites": [["K", "3a", 0, 0, 0], ["Tl", "3a", 0, 0, 0.2123], ["Tl", "3a", 0, 0, 0.722], ["Sb", "3a", 0, 0, 0.5079], ["Cl", "9b", 0.0385, 0.7553, 0.5912], ["Cl", "9b", 0.0708, 0.3453, 0.1023]]}}, "values": {"formation_energy_eV_per_atom": -1.362, "energy_above_hull_meV_per_atom": 47, "cohesive_energy_eV_per_atom": 2.99, "band_gap_eV": 3.34, "gap_is_direct": true, "least_direct_gap_eV": 3.34, "density_g_per_cm3": 4.16, "volume_Å3_per_atom": 31.19, "magnetic_order": "none", "formation_energy_with_spin_orbit_eV_per_atom": -1.321, "band_gap_with_spin_orbit_eV": 3.17, "least_direct_gap_with_spin_orbit_eV": 3.17, "dimensions_of_bonding": 3, "is_polar": true, "nearest_neighbours_Å": {"Sb–Cl": 2.59, "K–Cl": 3.0, "Tl–Cl": 3.17}, "neighbours": {"K": "6 Cl (3 at 3.00 and 3 at 3.04 Å) [KCl₆ octahedron, angles 79 to 109°]", "Tl1": "6 Cl (3 at 3.22 and 3 at 3.27 Å)", "Tl2": "6 Cl (3 at 3.17 and 3 at 3.24 Å)", "Sb": "6 Cl (3 at 2.59 and 3 at 2.74 Å) [SbCl₆ octahedron, angles 84 to 100°]", "Cl1": "1 Sb at 2.59 Å, 1 K at 3.00 Å and 2 Tl at 3.22 and 3.24 Å", "Cl2": "1 Sb at 2.74 Å, 1 K at 3.04 Å and 2 Tl at 3.17 and 3.27 Å"}, "lowest_mixture_of_other_formulas": [{"formula": "K2SbCl5", "space_group": "P2_1/c", "share_of_atoms": 0.4, "formation_energy_eV_per_atom": -1.736, "structure_is_from": "the Materials Project"}, {"formula": "Tl2SbCl5", "space_group": "P2_1/c", "share_of_atoms": 0.4, "formation_energy_eV_per_atom": -1.181, "structure_is_by_analogy": true}, {"formula": "TlCl", "space_group": "Pm-3m", "share_of_atoms": 0.2, "formation_energy_eV_per_atom": -1.214, "structure_is_from": "the Materials Project"}], "energy_above_that_mixture_meV_per_atom": 47}, "notes_on_the_results": {"notes": ["The crystal's relaxation moved far from the starting structure.", "Through its 6 Cl, Tl1 shares edges with 3 Sb, and corners with 6 Tl (Tl–Cl–Tl 109 to 118°). Through its 6 Cl, Tl2 shares a face with 1 Sb, and corners with 6 Tl (Tl–Cl–Tl 109 to 118°) and 3 Sb. Through its 6 Cl, Sb shares a face with 1 Tl, edges with 3 Tl, and corners with 3 Tl. That count leaves out K.", "No moments survive from a start with parallel spins.", "The band gap is direct, at the zone-boundary point k = (0, 0, 1.5). Here k is in the reciprocal axes of the conventional cell."], "on_the_method": {"known_error": "On compounds with a large volume per atom in our tests, it missed measured formation enthalpies by 0.06 eV per atom and volumes by 1.7% on average. Its competing phases and elements may have used any of our builds. Put on one zero, their energies agreed within 0.13 meV per atom in nine of ten, but about one magnetic run in fifty ended in another state."}}, "run_times": {"relaxation_and_ground_state": ["The learned potential PET-MAD, first guess at the structure, which DFT may not use (10 atoms): 12 s on 4 vCPUs (AMD EPYC).", "Our DFT code, r²SCAN+rVV10 single point, 2 runs (10 atoms, 3×3×3 k-mesh): 9 s and 16 s (spin-polarised) on 4 vCPUs (Intel Xeon).", "Our DFT code, r²SCAN+rVV10 relaxation, 2 runs (10 atoms, 3×3×3 k-mesh): 17 s (2 steps) and 36 s (10 steps) on 4 vCPUs (Intel Xeon).", "Our DFT code, r²SCAN+rVV10 relaxation (10 atoms, 5×5×5 k-mesh, 2 steps): 7 s on 16 vCPUs (Intel Xeon).", "Our DFT code, r²SCAN+rVV10 single point with band energies (10 atoms, 3×3×3 k-mesh, bands at 47 k-points): 6 s on 16 vCPUs (AMD EPYC).", "Our DFT code, r²SCAN+rVV10 single point with band energies (10 atoms, 3×3×3 k-mesh, bands at 3 k-points): 7 s on 4 vCPUs (Intel Xeon).", "Our DFT code, r²SCAN+rVV10+SOC single point with band energies, 2 runs (10 atoms, 3×3×3 k-mesh): 5 s (bands at 9 k-points) and 5 s (with a search for the band edges over many further k-points) on 16 vCPUs (AMD EPYC).", "Together these used 13 vCPU-minutes."]}}